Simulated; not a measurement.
{"series": "Sb in place of the X (X is the site's own atom), at the dangling bond that H102 leaves in a stack of HfO₂/SiO₂ on Si(001), and in stacks of the same bonding, by the channel's share of Ge", "what_changes": "the channel's share of Ge", "about": "These values are gathered from the members' own records, and the series may have further members that aren't given here. A pair of members is compared in the methods that have both. The methods disagree on it if two put it in opposite orders, each by more than any stated margin, and it's otherwise too close to tell if one is within that margin. Signs are counted likewise. A percentage is null where the mean size is within the margin. Agreement between methods doesn't show that they're right.", "quantities": [{"quantity": "the energy that passivation takes up, in eV, with atoms exchanged with their elements and the Fermi level at mid-gap in the material that each member names", "methods_and_checks": [{"for": ["0%: a dangling bond on Si, backed by two Si and one O, with Si"], "about": "Plane-wave PAW DFT, with waves that fade out about a cutoff of 510 eV and end at 561, the one k-point (¼, ¼, ¼) and 0.01 eV of Gaussian smearing. The meta-GGA r²SCAN and the screened hybrid HSE06 each relaxed all the atoms, at a fixed lattice. The learned potential PET-MAD proposed the forms. Each defect is in its lowest held charge, and a group such as OH is whole unless a note says otherwise. A layer's band edges are calculated apart, in the same functional on a k-mesh, and lined up by the potential at its inner atoms. They are the bulk material's, and lack a thin layer's confinement, though a monolayer's are those of the lone sheet. A crystal's have r²SCAN's shift from spin–orbit coupling, which nothing else has, and a glass's lie in the tails of its bands. Against 10 measured activation energies of H₂'s reaction with dangling bonds and of the H's loss, with zero-point terms, HSE06 was 0.35 eV off on average (16% of their size). That missed our marks, but beat predicting no change between like cases. The others' mean misses were: HISS 0.36 eV (17%), r²SCAN 0.39 eV (18%). At the Si and Ge of a channel, its barriers counted from H₂ in the gas were on average 0.33 eV too low (21%), and its energies to free an H atom 0.48 eV too high (18%). Some of the measured barriers count from H₂ dissolved in the oxide, which could move that first error by 0.1 eV (6%) either way. Those are all in Si, SiGe, SiC or SiO₂, and no other material's, passivant's or step's energy was checked. r²SCAN's anharmonic X–H stretches were on average 2.6% from 12 measured ones, some of them on free surfaces. That failed our check, as it did no better between like cases than predicting no change. Against 10 measured levels of dangling bonds at Si and SiC under SiO₂, HSE06 was 0.58 eV off on average (28% of the gap). That failed our check, as it did no better between like cases than predicting no change. On Si its +1/0 levels were on average 0.31 eV too low (28%), and its 0/−1 levels 0.13 eV too high (12%). On SiC those of a C adatom over a second-layer C, which may not be the measured centre, were 2.01 eV too high (62%). Against 46 measured levels of main-group defects in bulk crystals, placed in the middle of such stacks' channels, HSE06 gave a value for 43, and was 0.13 eV off on average (7% of the gap). That missed our marks, but beat predicting no change between like cases. Against 24 measured levels of transition metals placed likewise, HSE06 was 0.18 eV off on average (13% of the gap). That passed our check. Against 9 measured levels in insulators, which are less surely assigned, HSE06 gave a value for 7, and was 0.54 eV off on average (8% of the insulator's calculated gap), mostly too low. That missed our marks, but beat predicting no change between like cases. Against 36 measured valence offsets at insulators, HSE06 was 0.73 eV off on average (36% of their size), mostly too low. That missed our marks, but beat predicting no change between like cases. HSE06's isotropic hyperfine couplings were a median of 22% from 9 measured ones. That missed our marks, but beat predicting no change between like cases. For HfO₂/SiO₂ on Si(001), the HSE06 barrier for holes from Si into amorphous SiO₂, as a mean over its interfaces, is 0.61 eV (14%) under the median of 4 laboratories' measurements. For HfO₂/SiO₂ on Si(001), the HSE06 barrier for holes from amorphous HfO₂ into amorphous SiO₂, as a mean over its interfaces, is 0.54 eV (53%) under the median of 2 laboratories' measurements. For HfO₂/SiO₂ on Si(001), the HSE06 barrier for electrons from the valence edge of Si into amorphous SiO₂, as a mean over its interfaces, is 0.63 eV (15%) under the median of 2 laboratories' measurements. "}, {"for": ["25%: a dangling bond on Si, backed by one Ge, one O and one Si, with Si₀.₇₅Ge₀.₂₅"], "about": "Plane-wave PAW DFT, with waves that fade out about a cutoff of 510 eV and end at 561, the one k-point (¼, ¼, ¼) and 0.01 eV of Gaussian smearing. The meta-GGA r²SCAN and the screened hybrid HSE06 each relaxed all the atoms, at a fixed lattice. The learned potential PET-MAD proposed the forms. Each defect is in its lowest held charge, and a group such as OH is whole unless a note says otherwise. A layer's band edges are calculated apart, in the same functional on a k-mesh, and lined up by the potential at its inner atoms. They are the bulk material's, and lack a thin layer's confinement, though a monolayer's are those of the lone sheet. A crystal's have r²SCAN's shift from spin–orbit coupling, which nothing else has, and a glass's lie in the tails of its bands. Against 10 measured activation energies of H₂'s reaction with dangling bonds and of the H's loss, with zero-point terms, HSE06 was 0.35 eV off on average (16% of their size). That missed our marks, but beat predicting no change between like cases. The others' mean misses were: HISS 0.36 eV (17%), r²SCAN 0.39 eV (18%). At the Si and Ge of a channel, its barriers counted from H₂ in the gas were on average 0.33 eV too low (21%), and its energies to free an H atom 0.48 eV too high (18%). Some of the measured barriers count from H₂ dissolved in the oxide, which could move that first error by 0.1 eV (6%) either way. Those are all in Si, SiGe, SiC or SiO₂, and no other material's, passivant's or step's energy was checked. r²SCAN's anharmonic X–H stretches were on average 2.6% from 12 measured ones, some of them on free surfaces. That failed our check, as it did no better between like cases than predicting no change. Against 10 measured levels of dangling bonds at Si and SiC under SiO₂, HSE06 was 0.58 eV off on average (28% of the gap). That failed our check, as it did no better between like cases than predicting no change. On Si its +1/0 levels were on average 0.31 eV too low (28%), and its 0/−1 levels 0.13 eV too high (12%). On SiC those of a C adatom over a second-layer C, which may not be the measured centre, were 2.01 eV too high (62%). Against 46 measured levels of main-group defects in bulk crystals, placed in the middle of such stacks' channels, HSE06 gave a value for 43, and was 0.13 eV off on average (7% of the gap). That missed our marks, but beat predicting no change between like cases. Against 24 measured levels of transition metals placed likewise, HSE06 was 0.18 eV off on average (13% of the gap). That passed our check. Against 9 measured levels in insulators, which are less surely assigned, HSE06 gave a value for 7, and was 0.54 eV off on average (8% of the insulator's calculated gap), mostly too low. That missed our marks, but beat predicting no change between like cases. Against 36 measured valence offsets at insulators, HSE06 was 0.73 eV off on average (36% of their size), mostly too low. That missed our marks, but beat predicting no change between like cases. HSE06's isotropic hyperfine couplings were a median of 22% from 9 measured ones. That missed our marks, but beat predicting no change between like cases. For HfO₂/SiO₂ on Si₀.₇₅Ge₀.₂₅(001), the HSE06 barrier for holes from amorphous HfO₂ into amorphous SiO₂, as a mean over its interfaces, is 0.54 eV (53%) under the median of 2 laboratories' measurements. "}, {"for": ["50%: a dangling bond on Si, backed by one Ge, one O and one Si, with Si₀.₅Ge₀.₅"], "about": "Plane-wave PAW DFT, with waves that fade out about a cutoff of 510 eV and end at 561, the one k-point (¼, ¼, ¼) and 0.01 eV of Gaussian smearing. The meta-GGA r²SCAN and the screened hybrid HSE06 each relaxed all the atoms, at a fixed lattice. The learned potential PET-MAD proposed the forms. Each defect is in its lowest held charge, and a group such as OH is whole unless a note says otherwise. A layer's band edges are calculated apart, in the same functional on a k-mesh, and lined up by the potential at its inner atoms. They are the bulk material's, and lack a thin layer's confinement, though a monolayer's are those of the lone sheet. A crystal's have r²SCAN's shift from spin–orbit coupling, which nothing else has, and a glass's lie in the tails of its bands. Against 10 measured activation energies of H₂'s reaction with dangling bonds and of the H's loss, with zero-point terms, HSE06 was 0.35 eV off on average (16% of their size). That missed our marks, but beat predicting no change between like cases. The others' mean misses were: HISS 0.36 eV (17%), r²SCAN 0.39 eV (18%). At the Si and Ge of a channel, its barriers counted from H₂ in the gas were on average 0.33 eV too low (21%), and its energies to free an H atom 0.48 eV too high (18%). Some of the measured barriers count from H₂ dissolved in the oxide, which could move that first error by 0.1 eV (6%) either way. Those are all in Si, SiGe, SiC or SiO₂, and no other material's, passivant's or step's energy was checked. r²SCAN's anharmonic X–H stretches were on average 2.6% from 12 measured ones, some of them on free surfaces. That failed our check, as it did no better between like cases than predicting no change. Against 10 measured levels of dangling bonds at Si and SiC under SiO₂, HSE06 was 0.58 eV off on average (28% of the gap). That failed our check, as it did no better between like cases than predicting no change. On Si its +1/0 levels were on average 0.31 eV too low (28%), and its 0/−1 levels 0.13 eV too high (12%). On SiC those of a C adatom over a second-layer C, which may not be the measured centre, were 2.01 eV too high (62%). Against 46 measured levels of main-group defects in bulk crystals, placed in the middle of such stacks' channels, HSE06 gave a value for 43, and was 0.13 eV off on average (7% of the gap). That missed our marks, but beat predicting no change between like cases. Against 24 measured levels of transition metals placed likewise, HSE06 was 0.18 eV off on average (13% of the gap). That passed our check. Against 9 measured levels in insulators, which are less surely assigned, HSE06 gave a value for 7, and was 0.54 eV off on average (8% of the insulator's calculated gap), mostly too low. That missed our marks, but beat predicting no change between like cases. Against 36 measured valence offsets at insulators, HSE06 was 0.73 eV off on average (36% of their size), mostly too low. That missed our marks, but beat predicting no change between like cases. HSE06's isotropic hyperfine couplings were a median of 22% from 9 measured ones. That missed our marks, but beat predicting no change between like cases. For HfO₂/SiO₂ on Si₀.₅Ge₀.₅(001), the HSE06 barrier for holes from amorphous HfO₂ into amorphous SiO₂, as a mean over its interfaces, is 0.54 eV (53%) under the median of 2 laboratories' measurements. For HfO₂/SiO₂ on Si₀.₅Ge₀.₅(001), the HSE06 barrier for electrons from Si₀.₅Ge₀.₅ into amorphous SiO₂, as a mean over its interfaces, is 0.75 eV (24%) under one laboratory's measurement. "}], "members": [{"member": "0%: a dangling bond on Si, backed by two Si and one O, with Si", "HSE06": 0.23, "HISS": 0.23, "r²SCAN": 0.2}, {"member": "25%: a dangling bond on Si, backed by one Ge, one O and one Si, with Si₀.₇₅Ge₀.₂₅", "HSE06": 0.23, "HISS": 0.23, "r²SCAN": 0.2}, {"member": "50%: a dangling bond on Si, backed by one Ge, one O and one Si, with Si₀.₅Ge₀.₅", "HSE06": 0.18, "HISS": 0.19, "r²SCAN": 0.16}], "agreement": {"margin": 0.05, "all methods": {"on_each_member's_sign": {"agree": 3, "disagree": 0}, "on_each_pair's_order": {"agree": 0, "disagree": 0, "too_close_to_tell": 3}}, "HISS against HSE06": {"on_each_member's_sign": {"agree": 3, "disagree": 0}, "on_each_pair's_order": {"agree": 0, "disagree": 0, "too_close_to_tell": 3}, "mean_difference": 0.00333, "mean_absolute_difference_as_percent_of_the_mean_size": 1.6, "mean_absolute_difference_in_changes_between_members_as_percent_of_their_mean_size": null}, "r²SCAN against HSE06": {"on_each_member's_sign": {"agree": 3, "disagree": 0}, "on_each_pair's_order": {"agree": 0, "disagree": 0, "too_close_to_tell": 3}, "mean_difference": -0.0267, "mean_absolute_difference_as_percent_of_the_mean_size": 12.5, "mean_absolute_difference_in_changes_between_members_as_percent_of_their_mean_size": null}}}, {"quantity": "the level 0/−1 with the passivant, in eV over the valence edge of the material that each member names", "methods_and_checks": [{"for": ["25%: a dangling bond on Si, backed by one Ge, one O and one Si, with Si₀.₇₅Ge₀.₂₅"], "about": "Plane-wave PAW DFT, with waves that fade out about a cutoff of 510 eV and end at 561, the one k-point (¼, ¼, ¼) and 0.01 eV of Gaussian smearing. The meta-GGA r²SCAN and the screened hybrid HSE06 each relaxed all the atoms, at a fixed lattice. The learned potential PET-MAD proposed the forms. Each defect is in its lowest held charge, and a group such as OH is whole unless a note says otherwise. A layer's band edges are calculated apart, in the same functional on a k-mesh, and lined up by the potential at its inner atoms. They are the bulk material's, and lack a thin layer's confinement, though a monolayer's are those of the lone sheet. A crystal's have r²SCAN's shift from spin–orbit coupling, which nothing else has, and a glass's lie in the tails of its bands. Against 10 measured activation energies of H₂'s reaction with dangling bonds and of the H's loss, with zero-point terms, HSE06 was 0.35 eV off on average (16% of their size). That missed our marks, but beat predicting no change between like cases. The others' mean misses were: HISS 0.36 eV (17%), r²SCAN 0.39 eV (18%). At the Si and Ge of a channel, its barriers counted from H₂ in the gas were on average 0.33 eV too low (21%), and its energies to free an H atom 0.48 eV too high (18%). Some of the measured barriers count from H₂ dissolved in the oxide, which could move that first error by 0.1 eV (6%) either way. Those are all in Si, SiGe, SiC or SiO₂, and no other material's, passivant's or step's energy was checked. r²SCAN's anharmonic X–H stretches were on average 2.6% from 12 measured ones, some of them on free surfaces. That failed our check, as it did no better between like cases than predicting no change. Against 10 measured levels of dangling bonds at Si and SiC under SiO₂, HSE06 was 0.58 eV off on average (28% of the gap). That failed our check, as it did no better between like cases than predicting no change. On Si its +1/0 levels were on average 0.31 eV too low (28%), and its 0/−1 levels 0.13 eV too high (12%). On SiC those of a C adatom over a second-layer C, which may not be the measured centre, were 2.01 eV too high (62%). Against 46 measured levels of main-group defects in bulk crystals, placed in the middle of such stacks' channels, HSE06 gave a value for 43, and was 0.13 eV off on average (7% of the gap). That missed our marks, but beat predicting no change between like cases. Against 24 measured levels of transition metals placed likewise, HSE06 was 0.18 eV off on average (13% of the gap). That passed our check. Against 9 measured levels in insulators, which are less surely assigned, HSE06 gave a value for 7, and was 0.54 eV off on average (8% of the insulator's calculated gap), mostly too low. That missed our marks, but beat predicting no change between like cases. Against 36 measured valence offsets at insulators, HSE06 was 0.73 eV off on average (36% of their size), mostly too low. That missed our marks, but beat predicting no change between like cases. HSE06's isotropic hyperfine couplings were a median of 22% from 9 measured ones. That missed our marks, but beat predicting no change between like cases. For HfO₂/SiO₂ on Si₀.₇₅Ge₀.₂₅(001), the HSE06 barrier for holes from amorphous HfO₂ into amorphous SiO₂, as a mean over its interfaces, is 0.54 eV (53%) under the median of 2 laboratories' measurements. "}, {"for": ["50%: a dangling bond on Si, backed by one Ge, one O and one Si, with Si₀.₅Ge₀.₅"], "about": "Plane-wave PAW DFT, with waves that fade out about a cutoff of 510 eV and end at 561, the one k-point (¼, ¼, ¼) and 0.01 eV of Gaussian smearing. The meta-GGA r²SCAN and the screened hybrid HSE06 each relaxed all the atoms, at a fixed lattice. The learned potential PET-MAD proposed the forms. Each defect is in its lowest held charge, and a group such as OH is whole unless a note says otherwise. A layer's band edges are calculated apart, in the same functional on a k-mesh, and lined up by the potential at its inner atoms. They are the bulk material's, and lack a thin layer's confinement, though a monolayer's are those of the lone sheet. A crystal's have r²SCAN's shift from spin–orbit coupling, which nothing else has, and a glass's lie in the tails of its bands. Against 10 measured activation energies of H₂'s reaction with dangling bonds and of the H's loss, with zero-point terms, HSE06 was 0.35 eV off on average (16% of their size). That missed our marks, but beat predicting no change between like cases. The others' mean misses were: HISS 0.36 eV (17%), r²SCAN 0.39 eV (18%). At the Si and Ge of a channel, its barriers counted from H₂ in the gas were on average 0.33 eV too low (21%), and its energies to free an H atom 0.48 eV too high (18%). Some of the measured barriers count from H₂ dissolved in the oxide, which could move that first error by 0.1 eV (6%) either way. Those are all in Si, SiGe, SiC or SiO₂, and no other material's, passivant's or step's energy was checked. r²SCAN's anharmonic X–H stretches were on average 2.6% from 12 measured ones, some of them on free surfaces. That failed our check, as it did no better between like cases than predicting no change. Against 10 measured levels of dangling bonds at Si and SiC under SiO₂, HSE06 was 0.58 eV off on average (28% of the gap). That failed our check, as it did no better between like cases than predicting no change. On Si its +1/0 levels were on average 0.31 eV too low (28%), and its 0/−1 levels 0.13 eV too high (12%). On SiC those of a C adatom over a second-layer C, which may not be the measured centre, were 2.01 eV too high (62%). Against 46 measured levels of main-group defects in bulk crystals, placed in the middle of such stacks' channels, HSE06 gave a value for 43, and was 0.13 eV off on average (7% of the gap). That missed our marks, but beat predicting no change between like cases. Against 24 measured levels of transition metals placed likewise, HSE06 was 0.18 eV off on average (13% of the gap). That passed our check. Against 9 measured levels in insulators, which are less surely assigned, HSE06 gave a value for 7, and was 0.54 eV off on average (8% of the insulator's calculated gap), mostly too low. That missed our marks, but beat predicting no change between like cases. Against 36 measured valence offsets at insulators, HSE06 was 0.73 eV off on average (36% of their size), mostly too low. That missed our marks, but beat predicting no change between like cases. HSE06's isotropic hyperfine couplings were a median of 22% from 9 measured ones. That missed our marks, but beat predicting no change between like cases. For HfO₂/SiO₂ on Si₀.₅Ge₀.₅(001), the HSE06 barrier for holes from amorphous HfO₂ into amorphous SiO₂, as a mean over its interfaces, is 0.54 eV (53%) under the median of 2 laboratories' measurements. For HfO₂/SiO₂ on Si₀.₅Ge₀.₅(001), the HSE06 barrier for electrons from Si₀.₅Ge₀.₅ into amorphous SiO₂, as a mean over its interfaces, is 0.75 eV (24%) under one laboratory's measurement. "}], "members": [{"member": "25%: a dangling bond on Si, backed by one Ge, one O and one Si, with Si₀.₇₅Ge₀.₂₅", "note": "In HSE06 these two charges are never the lowest together.", "HSE06": 1.33, "HISS": 1.76, "r²SCAN": 1.0}, {"member": "50%: a dangling bond on Si, backed by one Ge, one O and one Si, with Si₀.₅Ge₀.₅", "note": "In HSE06 these two charges are never the lowest together.", "HSE06": 1.08, "HISS": 1.5, "TASK": 0.71, "r²SCAN": 0.78}]}, {"quantity": "the level 0/−2 with the passivant, in eV over the valence edge of the material that each member names", "methods_and_checks": [{"for": ["25%: a dangling bond on Si, backed by one Ge, one O and one Si, with Si₀.₇₅Ge₀.₂₅"], "about": "Plane-wave PAW DFT, with waves that fade out about a cutoff of 510 eV and end at 561, the one k-point (¼, ¼, ¼) and 0.01 eV of Gaussian smearing. The meta-GGA r²SCAN and the screened hybrid HSE06 each relaxed all the atoms, at a fixed lattice. The learned potential PET-MAD proposed the forms. Each defect is in its lowest held charge, and a group such as OH is whole unless a note says otherwise. A layer's band edges are calculated apart, in the same functional on a k-mesh, and lined up by the potential at its inner atoms. They are the bulk material's, and lack a thin layer's confinement, though a monolayer's are those of the lone sheet. A crystal's have r²SCAN's shift from spin–orbit coupling, which nothing else has, and a glass's lie in the tails of its bands. Against 10 measured activation energies of H₂'s reaction with dangling bonds and of the H's loss, with zero-point terms, HSE06 was 0.35 eV off on average (16% of their size). That missed our marks, but beat predicting no change between like cases. The others' mean misses were: HISS 0.36 eV (17%), r²SCAN 0.39 eV (18%). At the Si and Ge of a channel, its barriers counted from H₂ in the gas were on average 0.33 eV too low (21%), and its energies to free an H atom 0.48 eV too high (18%). Some of the measured barriers count from H₂ dissolved in the oxide, which could move that first error by 0.1 eV (6%) either way. Those are all in Si, SiGe, SiC or SiO₂, and no other material's, passivant's or step's energy was checked. r²SCAN's anharmonic X–H stretches were on average 2.6% from 12 measured ones, some of them on free surfaces. That failed our check, as it did no better between like cases than predicting no change. Against 10 measured levels of dangling bonds at Si and SiC under SiO₂, HSE06 was 0.58 eV off on average (28% of the gap). That failed our check, as it did no better between like cases than predicting no change. On Si its +1/0 levels were on average 0.31 eV too low (28%), and its 0/−1 levels 0.13 eV too high (12%). On SiC those of a C adatom over a second-layer C, which may not be the measured centre, were 2.01 eV too high (62%). Against 46 measured levels of main-group defects in bulk crystals, placed in the middle of such stacks' channels, HSE06 gave a value for 43, and was 0.13 eV off on average (7% of the gap). That missed our marks, but beat predicting no change between like cases. Against 24 measured levels of transition metals placed likewise, HSE06 was 0.18 eV off on average (13% of the gap). That passed our check. Against 9 measured levels in insulators, which are less surely assigned, HSE06 gave a value for 7, and was 0.54 eV off on average (8% of the insulator's calculated gap), mostly too low. That missed our marks, but beat predicting no change between like cases. Against 36 measured valence offsets at insulators, HSE06 was 0.73 eV off on average (36% of their size), mostly too low. That missed our marks, but beat predicting no change between like cases. HSE06's isotropic hyperfine couplings were a median of 22% from 9 measured ones. That missed our marks, but beat predicting no change between like cases. For HfO₂/SiO₂ on Si₀.₇₅Ge₀.₂₅(001), the HSE06 barrier for holes from amorphous HfO₂ into amorphous SiO₂, as a mean over its interfaces, is 0.54 eV (53%) under the median of 2 laboratories' measurements. "}, {"for": ["50%: a dangling bond on Si, backed by one Ge, one O and one Si, with Si₀.₅Ge₀.₅"], "about": "Plane-wave PAW DFT, with waves that fade out about a cutoff of 510 eV and end at 561, the one k-point (¼, ¼, ¼) and 0.01 eV of Gaussian smearing. The meta-GGA r²SCAN and the screened hybrid HSE06 each relaxed all the atoms, at a fixed lattice. The learned potential PET-MAD proposed the forms. Each defect is in its lowest held charge, and a group such as OH is whole unless a note says otherwise. A layer's band edges are calculated apart, in the same functional on a k-mesh, and lined up by the potential at its inner atoms. They are the bulk material's, and lack a thin layer's confinement, though a monolayer's are those of the lone sheet. A crystal's have r²SCAN's shift from spin–orbit coupling, which nothing else has, and a glass's lie in the tails of its bands. Against 10 measured activation energies of H₂'s reaction with dangling bonds and of the H's loss, with zero-point terms, HSE06 was 0.35 eV off on average (16% of their size). That missed our marks, but beat predicting no change between like cases. The others' mean misses were: HISS 0.36 eV (17%), r²SCAN 0.39 eV (18%). At the Si and Ge of a channel, its barriers counted from H₂ in the gas were on average 0.33 eV too low (21%), and its energies to free an H atom 0.48 eV too high (18%). Some of the measured barriers count from H₂ dissolved in the oxide, which could move that first error by 0.1 eV (6%) either way. Those are all in Si, SiGe, SiC or SiO₂, and no other material's, passivant's or step's energy was checked. r²SCAN's anharmonic X–H stretches were on average 2.6% from 12 measured ones, some of them on free surfaces. That failed our check, as it did no better between like cases than predicting no change. Against 10 measured levels of dangling bonds at Si and SiC under SiO₂, HSE06 was 0.58 eV off on average (28% of the gap). That failed our check, as it did no better between like cases than predicting no change. On Si its +1/0 levels were on average 0.31 eV too low (28%), and its 0/−1 levels 0.13 eV too high (12%). On SiC those of a C adatom over a second-layer C, which may not be the measured centre, were 2.01 eV too high (62%). Against 46 measured levels of main-group defects in bulk crystals, placed in the middle of such stacks' channels, HSE06 gave a value for 43, and was 0.13 eV off on average (7% of the gap). That missed our marks, but beat predicting no change between like cases. Against 24 measured levels of transition metals placed likewise, HSE06 was 0.18 eV off on average (13% of the gap). That passed our check. Against 9 measured levels in insulators, which are less surely assigned, HSE06 gave a value for 7, and was 0.54 eV off on average (8% of the insulator's calculated gap), mostly too low. That missed our marks, but beat predicting no change between like cases. Against 36 measured valence offsets at insulators, HSE06 was 0.73 eV off on average (36% of their size), mostly too low. That missed our marks, but beat predicting no change between like cases. HSE06's isotropic hyperfine couplings were a median of 22% from 9 measured ones. That missed our marks, but beat predicting no change between like cases. For HfO₂/SiO₂ on Si₀.₅Ge₀.₅(001), the HSE06 barrier for holes from amorphous HfO₂ into amorphous SiO₂, as a mean over its interfaces, is 0.54 eV (53%) under the median of 2 laboratories' measurements. For HfO₂/SiO₂ on Si₀.₅Ge₀.₅(001), the HSE06 barrier for electrons from Si₀.₅Ge₀.₅ into amorphous SiO₂, as a mean over its interfaces, is 0.75 eV (24%) under one laboratory's measurement. "}], "members": [{"member": "25%: a dangling bond on Si, backed by one Ge, one O and one Si, with Si₀.₇₅Ge₀.₂₅", "TASK": 1.0}, {"member": "50%: a dangling bond on Si, backed by one Ge, one O and one Si, with Si₀.₅Ge₀.₅"}]}, {"quantity": "the level −1/−2 with the passivant, in eV over the valence edge of the material that each member names", "methods_and_checks": [{"for": ["25%: a dangling bond on Si, backed by one Ge, one O and one Si, with Si₀.₇₅Ge₀.₂₅"], "about": "Plane-wave PAW DFT, with waves that fade out about a cutoff of 510 eV and end at 561, the one k-point (¼, ¼, ¼) and 0.01 eV of Gaussian smearing. The meta-GGA r²SCAN and the screened hybrid HSE06 each relaxed all the atoms, at a fixed lattice. The learned potential PET-MAD proposed the forms. Each defect is in its lowest held charge, and a group such as OH is whole unless a note says otherwise. A layer's band edges are calculated apart, in the same functional on a k-mesh, and lined up by the potential at its inner atoms. They are the bulk material's, and lack a thin layer's confinement, though a monolayer's are those of the lone sheet. A crystal's have r²SCAN's shift from spin–orbit coupling, which nothing else has, and a glass's lie in the tails of its bands. Against 10 measured activation energies of H₂'s reaction with dangling bonds and of the H's loss, with zero-point terms, HSE06 was 0.35 eV off on average (16% of their size). That missed our marks, but beat predicting no change between like cases. The others' mean misses were: HISS 0.36 eV (17%), r²SCAN 0.39 eV (18%). At the Si and Ge of a channel, its barriers counted from H₂ in the gas were on average 0.33 eV too low (21%), and its energies to free an H atom 0.48 eV too high (18%). Some of the measured barriers count from H₂ dissolved in the oxide, which could move that first error by 0.1 eV (6%) either way. Those are all in Si, SiGe, SiC or SiO₂, and no other material's, passivant's or step's energy was checked. r²SCAN's anharmonic X–H stretches were on average 2.6% from 12 measured ones, some of them on free surfaces. That failed our check, as it did no better between like cases than predicting no change. Against 10 measured levels of dangling bonds at Si and SiC under SiO₂, HSE06 was 0.58 eV off on average (28% of the gap). That failed our check, as it did no better between like cases than predicting no change. On Si its +1/0 levels were on average 0.31 eV too low (28%), and its 0/−1 levels 0.13 eV too high (12%). On SiC those of a C adatom over a second-layer C, which may not be the measured centre, were 2.01 eV too high (62%). Against 46 measured levels of main-group defects in bulk crystals, placed in the middle of such stacks' channels, HSE06 gave a value for 43, and was 0.13 eV off on average (7% of the gap). That missed our marks, but beat predicting no change between like cases. Against 24 measured levels of transition metals placed likewise, HSE06 was 0.18 eV off on average (13% of the gap). That passed our check. Against 9 measured levels in insulators, which are less surely assigned, HSE06 gave a value for 7, and was 0.54 eV off on average (8% of the insulator's calculated gap), mostly too low. That missed our marks, but beat predicting no change between like cases. Against 36 measured valence offsets at insulators, HSE06 was 0.73 eV off on average (36% of their size), mostly too low. That missed our marks, but beat predicting no change between like cases. HSE06's isotropic hyperfine couplings were a median of 22% from 9 measured ones. That missed our marks, but beat predicting no change between like cases. For HfO₂/SiO₂ on Si₀.₇₅Ge₀.₂₅(001), the HSE06 barrier for holes from amorphous HfO₂ into amorphous SiO₂, as a mean over its interfaces, is 0.54 eV (53%) under the median of 2 laboratories' measurements. "}, {"for": ["50%: a dangling bond on Si, backed by one Ge, one O and one Si, with Si₀.₅Ge₀.₅"], "about": "Plane-wave PAW DFT, with waves that fade out about a cutoff of 510 eV and end at 561, the one k-point (¼, ¼, ¼) and 0.01 eV of Gaussian smearing. The meta-GGA r²SCAN and the screened hybrid HSE06 each relaxed all the atoms, at a fixed lattice. The learned potential PET-MAD proposed the forms. Each defect is in its lowest held charge, and a group such as OH is whole unless a note says otherwise. A layer's band edges are calculated apart, in the same functional on a k-mesh, and lined up by the potential at its inner atoms. They are the bulk material's, and lack a thin layer's confinement, though a monolayer's are those of the lone sheet. A crystal's have r²SCAN's shift from spin–orbit coupling, which nothing else has, and a glass's lie in the tails of its bands. Against 10 measured activation energies of H₂'s reaction with dangling bonds and of the H's loss, with zero-point terms, HSE06 was 0.35 eV off on average (16% of their size). That missed our marks, but beat predicting no change between like cases. The others' mean misses were: HISS 0.36 eV (17%), r²SCAN 0.39 eV (18%). At the Si and Ge of a channel, its barriers counted from H₂ in the gas were on average 0.33 eV too low (21%), and its energies to free an H atom 0.48 eV too high (18%). Some of the measured barriers count from H₂ dissolved in the oxide, which could move that first error by 0.1 eV (6%) either way. Those are all in Si, SiGe, SiC or SiO₂, and no other material's, passivant's or step's energy was checked. r²SCAN's anharmonic X–H stretches were on average 2.6% from 12 measured ones, some of them on free surfaces. That failed our check, as it did no better between like cases than predicting no change. Against 10 measured levels of dangling bonds at Si and SiC under SiO₂, HSE06 was 0.58 eV off on average (28% of the gap). That failed our check, as it did no better between like cases than predicting no change. On Si its +1/0 levels were on average 0.31 eV too low (28%), and its 0/−1 levels 0.13 eV too high (12%). On SiC those of a C adatom over a second-layer C, which may not be the measured centre, were 2.01 eV too high (62%). Against 46 measured levels of main-group defects in bulk crystals, placed in the middle of such stacks' channels, HSE06 gave a value for 43, and was 0.13 eV off on average (7% of the gap). That missed our marks, but beat predicting no change between like cases. Against 24 measured levels of transition metals placed likewise, HSE06 was 0.18 eV off on average (13% of the gap). That passed our check. Against 9 measured levels in insulators, which are less surely assigned, HSE06 gave a value for 7, and was 0.54 eV off on average (8% of the insulator's calculated gap), mostly too low. That missed our marks, but beat predicting no change between like cases. Against 36 measured valence offsets at insulators, HSE06 was 0.73 eV off on average (36% of their size), mostly too low. That missed our marks, but beat predicting no change between like cases. HSE06's isotropic hyperfine couplings were a median of 22% from 9 measured ones. That missed our marks, but beat predicting no change between like cases. For HfO₂/SiO₂ on Si₀.₅Ge₀.₅(001), the HSE06 barrier for holes from amorphous HfO₂ into amorphous SiO₂, as a mean over its interfaces, is 0.54 eV (53%) under the median of 2 laboratories' measurements. For HfO₂/SiO₂ on Si₀.₅Ge₀.₅(001), the HSE06 barrier for electrons from Si₀.₅Ge₀.₅ into amorphous SiO₂, as a mean over its interfaces, is 0.75 eV (24%) under one laboratory's measurement. "}], "members": [{"member": "25%: a dangling bond on Si, backed by one Ge, one O and one Si, with Si₀.₇₅Ge₀.₂₅", "note": "In HSE06 these two charges are never the lowest together."}, {"member": "50%: a dangling bond on Si, backed by one Ge, one O and one Si, with Si₀.₅Ge₀.₅", "note": "In HSE06 these two charges are never the lowest together."}]}]}